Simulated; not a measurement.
{"formula": "W2Ru5Ir", "space_group": "I4/mmm", "property": "orbital make-up of the electronic states", "method": {"name": "r²SCAN, with Löwdin's projections of the states", "program": "our DFT code", "known_error": "In our tests on 61 crystals, our DFT code and VASP agreed within 0.05 eV on a centre and 1 point on a share nine times in ten, but another choice of orbitals often changes a share by 10 to 60% of itself, and typically moves a centre by 0.1 eV, or by 0.3 for an early metal's d and 0.7 for a metal's p."}, "notes": ["Our DFT code projects the states on free atoms' orbitals, made orthogonal by Löwdin's method, and our own script averages over energy, so counts and shares are approximate.", "A shell's centre is the mean energy of the middle 80% of its filled states, over all its element's atoms, and its marks are the means around their 10% and 90% points. Its count includes its share of the bonds, so a formally empty shell has one too.", "Energies are from the Fermi level, and states are counted down to −12 eV, or −17 for W 5d. A shell may have gaps between its marks, so its centre is a mean and needn't be a level. Weight in a distant band can pull a mark far out, and the centre too.", "Densities of states are of both spins, and are converged to about 5%, except beside narrow peaks and in dips. Those at the Fermi level are averaged over about 0.1 eV, so beside a steep edge they take in its tail.", "The rest of the states lies in shells that aren't named, such as most elements' outer s, or in no orbital, as between the atoms. Most metals' empty p shells aren't projected on, so their neighbours' counts and shares take in part of that weight.", "These states are calculated without spin–orbit coupling, which would split Ir 5d and W 5d."], "caution": "The crystal's structure or ground state is in some doubt; see the notes after the results.", "structure": {"cell": {"a": 5.431, "c": 7.667}, "sites": [["W", "4c", 0, 0.5, 0], ["Ru", "2a", 0, 0, 0], ["Ru", "8f", 0.25, 0.25, 0.25], ["Ir", "2b", 0, 0, 0.5]], "relaxed_in": "r²SCAN", "starting_structure": "a calculated one from the Alexandria database"}, "values": {"filled_shells": {"W 5d": {"electrons_per_atom": 4.7, "centre_eV": -3.35, "lower_mark_eV": -5.8, "upper_mark_eV": -1.0}, "Ru 4d": {"electrons_per_atom": 7.2, "centre_eV": -2.94, "lower_mark_eV": -5.5, "upper_mark_eV": -0.7}, "Ir 5d": {"electrons_per_atom": 7.8, "centre_eV": -3.73, "lower_mark_eV": -5.9, "upper_mark_eV": -1.1}}, "states_at_the_fermi_level_per_eV_per_atom": 0.71, "mean_states_per_eV_per_atom_in_ranges_from_the_fermi_level": {"−1.5 to 0 eV": 1.05, "−0.3 to 0 eV": 0.81, "0 to 0.3 eV": 0.66, "0 to 1.5 eV": 0.72}, "shares_at_the_fermi_level_percent": {"Ru 4d": 72, "W 5d": 10, "Ir 5d": 8, "the rest": 10}, "states_at_the_fermi_level_per_eV_per_atom_of_its_element": {"W 5d": 0.3, "Ru 4d": 0.82, "Ir 5d": 0.44}}, "ground_state": {"method": "r²SCAN", "program": "our DFT code", "energy_above_hull_meV_per_atom": 50, "magnetic_order": "none"}, "notes_on_the_results": {"notes": ["Within 1.5 eV of the Fermi level the density of states, per eV and atom and averaged over about 0.1 eV, is highest (1.20) at −1.20 eV. Within 1.5 eV of the Fermi level it is lowest (0.44) at +0.70 eV.", "The remaining notes are on the crystal's structure and ground state.", "Another structure of this formula, one from OQMD in space group Amm2, lies 50 meV per atom below the crystal."]}, "run_times": {"this_property": ["Our DFT code, r²SCAN single point with density of states (8 atoms, 9×9×9 k-mesh, 17×17×17 k-mesh for the density of states): 15 s on 16 vCPUs (AMD EPYC)."]}}